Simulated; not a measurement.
{"formula": "K2NiTe2", "space_group": "Immm", "property": "relaxed structure and formation energy", "method": {"name": "r²SCAN+rVV10", "program": "dft"}, "notes": ["A learned potential took the relaxation's first steps, and DFT finished it. No distortion of lower symmetry was looked for, except any that an order of spins or orbitals brings, so the crystal may be unstable against one.", "The values with spin–orbit coupling rest on a further run, with no atom moved. All the others leave it out.", "The hull is built from a list of measured and predicted phases of these elements, in the same method. Most of those were relaxed by a learned potential and then loosely by DFT, which in a few left the potential's cell as it was.", "In our tests the cohesive energies of 22 transition metals missed by 0.4 eV per atom on average, and a compound carries its elements' errors in proportion.", "The formation energy is relative to bcc K, ferromagnetic fcc Ni and trigonal Te.", "Without spin–orbit coupling, a narrow gap in r²SCAN+rVV10 of a compound of Sb, Te, Hg or Tl can be too wide as well as too narrow."], "caution": "Some of these results are doubtful; see the notes after them.", "values": {"formation_energy_eV_per_atom": -0.784, "energy_above_hull_meV_per_atom": 36, "cohesive_energy_eV_per_atom": 3.14, "band_gap_eV": 0.61, "gap_is_direct": false, "least_direct_gap_eV": 0.94, "density_g_per_cm3": 4.27, "volume_Å3_per_atom": 30.52, "magnetic_order": "none", "formation_energy_with_spin_orbit_eV_per_atom": -0.777, "band_gap_with_spin_orbit_eV": 0.61, "least_direct_gap_with_spin_orbit_eV": 0.92, "dimensions_of_bonding": 3, "is_polar": false, "nearest_neighbours_Å": {"Ni–Te": 2.53, "K–Te": 3.49}, "neighbours": {"K": "6 Te (2 at 3.49 and 4 at 3.58 Å)", "Ni": "4 Te at 2.53 Å [NiTe₄ square, angles 82 to 98°]", "Te": "2 Ni at 2.53 Å (98° apart) and 6 K (2 at 3.49 and 4 at 3.58 Å)"}, "shortest_distances_of_other_pairs_Å": {"K–Ni": 3.62, "K–K": 3.82, "Ni–Ni": 3.82}, "lowest_mixture_of_other_formulas": [{"formula": "K5Te3", "space_group": "I4/m", "share_of_atoms": 0.64, "formation_energy_eV_per_atom": -1.177, "structure_is_from": "the Materials Project"}, {"formula": "Ni3Te2", "space_group": "R32", "share_of_atoms": 0.2, "formation_energy_eV_per_atom": -0.168, "structure_is_by_analogy": true}, {"formula": "NiTe", "space_group": "R3m", "share_of_atoms": 0.16, "formation_energy_eV_per_atom": -0.208, "structure_is_by_analogy": true}], "energy_above_that_mixture_meV_per_atom": 36}, "structure": {"cell": {"a": 3.821, "b": 7.837, "c": 10.192}, "sites": [["K", "4i", 0, 0, 0.3013], ["Ni", "2b", 0, 0.5, 0.5], ["Te", "4g", 0, 0.2124, 0]], "relaxed_in": "r²SCAN+rVV10", "before_relaxation": {"source": "a calculated one, made by putting other elements into a structure from the Materials Project or the Crystallography Open Database and relaxing it with the learned potential PET-OMat", "space_group": "Immm", "cell": {"a": 3.886, "b": 7.854, "c": 10.439}, "sites": [["K", "4i", 0, 0, 0.3002], ["Ni", "2b", 0, 0.5, 0.5], ["Te", "4g", 0, 0.2111, 0]]}}, "notes_on_the_results": {"notes": ["With a gap as narrow as this crystal's, r²SCAN+rVV10 can put the wrong valley lowest, as it does in Ge.", "Through its 4 Te, Ni shares edges with 2 Ni. That count leaves out K.", "The Ni₃Te₂ in the mixture lies 9 meV per atom below a measured form, which is in space group P2_1/m (COD 1533591).", "Learned potentials relaxed some other structures of this formula and put them higher, and DFT didn't calculate them, so one may still be lower. The nearest is in space group Ibam, and is estimated to lie about 25 meV per atom higher.", "The relaxed crystal is itself among the listed phases, one built by analogy with a form of K₂PdTe₂.", "No lower state came from starting with parallel spins.", "The band gap is indirect, from the zone-boundary point k = (0, 0, 1) to a point near k = (0.26, 0.5, 0). The least direct gap lies at a point near k = (0.24, 0.53, 0.04). Here k is in the reciprocal axes of the conventional cell."], "on_the_method": {"known_error": "On compounds with a large volume per atom in our tests, it missed measured formation enthalpies by 0.06 eV per atom and volumes by 1.7% on average. Its competing phases and elements may have used any of our builds. Put on one zero, their energies agreed within 0.13 meV per atom in nine of ten, but about one magnetic run in fifty ended in another state."}}, "run_times": {"relaxation_and_ground_state": ["r²SCAN+rVV10 single point, 6 runs (5 atoms): from 5 s (80 k-points) to 18 s (320 k-points) on 4 vCPUs (Intel Xeon), summing to 70 s.", "r²SCAN+rVV10 relaxation (5 atoms, 135 k-points, 5 steps): 22 s on 4 vCPUs (Intel Xeon).", "r²SCAN+rVV10 single point with band energies, 3 runs (5 atoms, 135 k-points): from 12 s (bands at 15 k-points) to 26 s (bands at 162 k-points) on 4 vCPUs (Intel Xeon), summing to 51 s.", "r²SCAN+rVV10+SOC single point with band energies (5 atoms, 80 k-points, bands at 13 k-points): 12 s on 4 vCPUs (Intel Xeon).", "Together these used 10 vCPU-minutes."]}}